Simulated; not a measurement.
{"material": "amorphous SiO₂/largely crystalline HfO₂ with an oxide layer of 75% Mo and 25% Tc", "family": "dipole layers between amorphous silica and largely crystalline hafnia", "design": {"dopant": "Tc", "codopant": "Mo", "share": 75}, "added_cations_1e14_per_cm2": {"Mo": 5.44, "Tc": 1.81}, "method": "Learned potentials made this structure. NEP89 quenched the two films, and PET-MAD relaxed them, and then, with every mass set to 25 u, melted the middle of the stack at 5000 K, held it at 3200 K for 4.5 ps, cooled it to 1400 K in 9 ps and then to 100 K, and relaxed it. r²SCAN at 500 eV (PAW, Γ point, dipole correction) then relaxed it for up to 12 steps, towards 0.12 eV/Å. Atoms tagged 0 stayed where the potentials put them, and those tagged 2 moved as one body. The undoped stacks' and crystalline oxides' values were calculated beforehand in the DFT code, with the same PAW files. A threshold shift is the vacuum step of a blank, which is the same stack with a layer of HfO₂, less this stack's. In trials with Tc alone, no chain of bonds joined the silica to the hafnia in 8 of 11 cells. The shift of such a cell is that of two separate faces with the oxide between them, and not of a bonded gate stack.", "check_against_measurements": "This method missed its check: for six elements, differences between mean shifts were 0.32 V off, where 0.25 was allowed and predicting no change gives 0.44. That supports a large change's direction, and not its size. The other quantities are unchecked. No measured shift was compared for Mo. No measured shift was compared for Tc.", "limits": "There is no silicon channel, gate metal or fixed charge, and the layer was put at the interface by hand. The potentials have no explicit long-range electrostatics. PET-MAD's energies favour large dipoles more than r²SCAN's do, so it probably exaggerates differences between layers. The slab's free faces can set its gap. The melt's height is fixed by an assumed volume for each oxide, which the added thickness mostly repeats.", "note": "This is one small glass. Its step scatters from glass to glass by 0.6 to 1.2 V, depending on the layer, so only the mean of many is a prediction. A state's shares are as the DFT code divides it among the atoms, and another division would give other shares.", "zero_of_the_shifts": "The blank only adds HfO₂ to HfO₂, which should shift nothing, yet its vacuum step lies 0.26 ± 0.05 V from that of the stack with no layer, for an unknown cause. So the zero of these shifts is unsure by about that much, and those from the blank were mostly more negative than the measured ones.", "r2SCAN": {"vacuum_step_hafnia_less_silica_eV": -0.538, "slab_gap_eV": 0.853, "highest_filled_state_shares": {"O": 0.95, "Si": 0.0, "Hf": 0.05, "Mo": 0.0, "Tc": 0.0}, "lowest_empty_state_shares": {"O": 0.5, "Si": 0.0, "Hf": 0.03, "Mo": 0.0, "Tc": 0.47}, "threshold_shift_V": -1.054, "largest_force_left_eV_per_angstrom": 0.118, "dopants": {"Mo": {"effective_coordination_number": 3.85, "oxygen_bond_angstrom": 1.77, "share_of_its_oxygens_on_Si": 0.25, "share_of_its_oxygens_on_Hf": 0.38}, "Tc": {"effective_coordination_number": 3.95, "oxygen_bond_angstrom": 1.727, "share_of_its_oxygens_on_Si": 0.0, "share_of_its_oxygens_on_Hf": 0.88}}, "Si_O_Si_bridges": 45, "oxygens_on_one_Si": 6, "O_O_bonds": 0}, "structure_from_the_learned_potentials": {"cell_angstrom": [10.5, 10.5, 31.0], "elements": "O O O Si O Si O Si O O O Si Si O Si O Si O O Si O O O Si Si O O O Si Si O Si O Si O Si O Si O Si O O Si O Si O O O O Si O O O O O O O O O O Si O Si O Si O O O O O Si O O O O O Hf O Hf Hf Hf Hf O O O O Hf O O Hf O O Hf O O Hf O O Hf O O O Hf O O O O Hf O Hf Hf O O O Hf O Hf O Hf O Hf O O Hf O O O O O O O O O O Hf Hf O Hf O Hf O O Hf O O O O O O O O Mo O O Mo O O O Tc Mo O O Mo O O Mo O O Mo O Tc O O O O O O", "tags": "000101100101110000010110110111000110101010011011010010101100001101010001111121112211212122222212221121112121221222111212111222212112112122122112111111111111111111111111111111111", "positions_angstrom": [[5.747, 2.725, 7.526], [1.735, 3.892, 5.557], [0.318, 4.396, 7.704], [6.464, 2.839, 8.988], [6.294, 5.914, 7.386], [5.205, 3.728, 11.764], [1.8, 3.827, 9.792], [0.259, 4.372, 6.076], [9.318, 0.576, 5.295], [8.981, 5.019, 12.588], [5.131, 6.697, 5.29], [0.303, 8.384, 11.702], [0.808, 4.927, 9.131], [5.265, 2.821, 13.092], [8.843, 1.992, 5.956], [10.344, 5.91, 5.673], [7.461, 5.685, 8.488], [9.013, 8.357, 5.935], [1.593, 8.544, 7.659], [6.907, 8.231, 10.166], [6.5, 4.325, 5.335], [5.491, 8.819, 9.73], [0.247, 0.574, 20.374], [5.953, 2.95, 5.937], [1.597, 7.901, 9.127], [10.398, 7.086, 20.021], [3.918, 0.04, 8.522], [10.126, 5.208, 10.228], [10.367, 5.361, 11.846], [4.173, 8.946, 8.866], [9.634, 3.344, 5.466], [9.035, 6.769, 6.137], [1.346, 0.962, 8.328], [2.201, 3.617, 11.35], [10.204, 1.188, 12.996], [6.416, 5.857, 5.756], [0.391, 8.377, 10.082], [2.049, 9.017, 6.177], [7.168, 1.415, 9.266], [10.226, 0.905, 8.359], [7.179, 6.692, 9.736], [4.352, 7.884, 7.629], [3.193, 3.701, 6.285], [1.619, 6.308, 8.945], [7.475, 5.078, 13.156], [0.735, 9.336, 5.319], [2.967, 8.416, 9.811], [6.358, 4.875, 11.99], [9.304, 1.963, 7.524], [8.098, 0.392, 10.08], [8.743, 6.346, 7.71], [9.842, 10.011, 7.632], [1.051, 4.329, 12.252], [4.4, 3.028, 5.372], [6.944, 8.345, 11.79], [3.531, 5.275, 6.766], [5.508, 3.108, 10.269], [3.658, 4.244, 11.634], [7.236, 1.981, 5.62], [2.794, 10.474, 6.284], [9.833, 9.723, 6.032], [7.792, 6.409, 5.182], [7.914, 9.47, 12.438], [7.701, 0.381, 11.653], [3.943, 6.858, 6.392], [9.653, 0.865, 9.871], [7.516, 4.09, 8.805], [0.422, 6.851, 12.205], [2.828, 7.73, 5.579], [3.059, 2.506, 7.407], [2.815, 0.906, 7.637], [7.958, 9.339, 9.583], [2.293, 2.606, 22.211], [3.286, 10.002, 15.709], [7.176, 4.062, 14.391], [9.101, 9.266, 19.061], [0.496, 5.496, 25.388], [10.395, 9.265, 15.146], [6.064, 3.628, 18.888], [0.722, 6.066, 21.685], [2.247, 8.16, 24.283], [7.495, 5.497, 25.388], [9.965, 8.409, 22.031], [3.841, 10.247, 18.357], [7.496, 6.749, 23.804], [6.222, 8.896, 19.019], [9.245, 8.16, 24.286], [5.338, 8.302, 22.096], [7.494, 4.025, 24.0], [5.742, 2.909, 24.29], [0.494, 9.275, 24.0], [9.244, 4.349, 25.815], [7.497, 0.244, 25.394], [7.493, 1.498, 23.812], [3.17, 0.058, 20.765], [0.495, 0.243, 25.394], [5.75, 9.597, 25.815], [2.245, 4.347, 25.817], [1.807, 0.35, 19.175], [9.339, 5.577, 22.066], [7.498, 9.278, 23.997], [7.415, 3.539, 20.468], [7.531, 5.391, 21.309], [1.438, 8.944, 18.386], [5.74, 1.541, 25.766], [2.486, 3.671, 17.416], [2.243, 6.789, 25.755], [2.683, 4.183, 19.452], [5.745, 6.792, 25.758], [3.994, 5.496, 25.386], [4.062, 1.781, 21.611], [3.992, 4.023, 23.998], [9.243, 9.595, 25.818], [9.247, 1.539, 25.766], [0.524, 2.38, 21.289], [7.064, 1.415, 19.219], [4.039, 6.618, 21.779], [2.242, 1.537, 25.768], [7.458, 10.33, 18.165], [5.742, 4.351, 25.812], [4.848, 9.367, 20.522], [6.972, 5.579, 19.271], [2.732, 5.228, 21.203], [2.243, 2.906, 24.293], [0.495, 6.748, 23.803], [3.995, 6.749, 23.802], [2.248, 9.594, 25.813], [4.172, 7.493, 19.916], [9.248, 6.79, 25.76], [7.734, 7.559, 20.853], [0.952, 3.186, 15.267], [0.495, 1.496, 23.811], [1.421, 9.453, 12.275], [3.952, 2.52, 15.409], [9.243, 2.908, 24.292], [5.529, 6.777, 18.572], [3.992, 1.498, 23.811], [5.748, 8.16, 24.284], [5.946, 10.305, 16.729], [3.997, 0.244, 25.393], [4.0, 9.276, 23.999], [5.742, 2.762, 22.251], [7.339, 1.778, 21.506], [0.495, 4.023, 24.0], [9.412, 8.964, 12.195], [9.178, 2.509, 22.111], [6.345, 6.422, 16.71], [2.186, 7.572, 22.161], [1.967, 2.291, 19.632], [2.052, 1.004, 14.295], [4.164, 7.815, 17.223], [1.313, 0.765, 12.781], [7.279, 6.563, 13.849], [8.079, 8.553, 16.623], [5.779, 2.888, 15.021], [1.641, 1.112, 17.21], [8.127, 10.244, 21.357], [5.674, 0.479, 21.345], [4.375, 9.505, 16.843], [2.201, 2.482, 16.153], [5.217, 8.37, 14.949], [0.641, 4.246, 20.517], [5.855, 6.762, 15.031], [6.089, 3.299, 16.851], [6.531, 1.418, 14.942], [8.804, 9.69, 15.533], [2.145, 2.0, 11.652], [8.714, 0.593, 16.674], [0.781, 7.27, 18.422], [7.713, 9.681, 14.018], [8.894, 8.823, 20.767], [4.539, 5.041, 18.66], [4.444, 2.915, 19.918], [5.688, 5.519, 21.867], [1.997, 6.011, 18.554], [4.676, 5.591, 14.62], [10.288, 6.942, 17.102]]}, "structure_after_r2SCAN": {"cell_angstrom": [10.5, 10.5, 31.0], "elements": "O O O Si O Si O Si O O O Si Si O Si O Si O O Si O O O Si Si O O O Si Si O Si O Si O Si O Si O Si O O Si O Si O O O O Si O O O O O O O O O O Si O Si O Si O O O O O Si O O O O O Hf O Hf Hf Hf Hf O O O O Hf O O Hf O O Hf O O Hf O O Hf O O O Hf O O O O Hf O Hf Hf O O O Hf O Hf O Hf O Hf O O Hf O O O O O O O O O O Hf Hf O Hf O Hf O O Hf O O O O O O O O Mo O O Mo O O O Tc Mo O O Mo O O Mo O O Mo O Tc O O O O O O", "tags": "000101100101110000010110110111000110101010011011010010101100001101010001111121112211212122222212221121112121221222111212111222212112112122122112111111111111111111111111111111111", "positions_angstrom": [[5.747, 2.725, 7.526], [1.735, 3.892, 5.557], [0.318, 4.396, 7.704], [6.479, 2.824, 8.986], [6.294, 5.914, 7.386], [5.242, 3.635, 11.782], [1.854, 3.807, 9.781], [0.259, 4.372, 6.076], [9.318, 0.576, 5.295], [9.037, 4.908, 12.578], [5.131, 6.697, 5.29], [0.318, 8.323, 11.691], [0.85, 4.903, 9.127], [5.306, 2.709, 13.091], [8.843, 1.992, 5.956], [10.344, 5.91, 5.673], [7.461, 5.685, 8.488], [9.013, 8.357, 5.935], [1.593, 8.544, 7.659], [6.909, 8.227, 10.167], [6.5, 4.325, 5.335], [5.498, 8.822, 9.725], [0.343, 0.304, 20.399], [5.953, 2.95, 5.937], [1.613, 7.878, 9.117], [10.461, 6.914, 20.03], [3.918, 0.04, 8.522], [10.17, 5.167, 10.226], [10.411, 5.296, 11.844], [4.178, 8.947, 8.864], [9.634, 3.344, 5.466], [9.035, 6.769, 6.137], [1.346, 0.962, 8.328], [2.247, 3.56, 11.34], [10.309, 1.115, 13.041], [6.416, 5.857, 5.756], [0.394, 8.32, 10.07], [2.049, 9.017, 6.177], [7.196, 1.403, 9.255], [10.226, 0.905, 8.359], [7.177, 6.688, 9.736], [4.352, 7.884, 7.629], [3.193, 3.701, 6.285], [1.656, 6.285, 8.927], [7.537, 4.951, 13.158], [0.735, 9.336, 5.319], [2.974, 8.407, 9.804], [6.415, 4.763, 11.996], [9.304, 1.963, 7.524], [8.115, 0.381, 10.087], [8.743, 6.346, 7.71], [9.842, 10.011, 7.632], [1.102, 4.273, 12.242], [4.4, 3.028, 5.372], [6.949, 8.337, 11.788], [3.531, 5.275, 6.766], [5.522, 3.047, 10.27], [3.702, 4.17, 11.655], [7.236, 1.981, 5.62], [2.794, 10.474, 6.284], [9.833, 9.723, 6.032], [7.792, 6.409, 5.182], [7.941, 9.44, 12.438], [7.742, 0.363, 11.665], [3.943, 6.858, 6.392], [9.669, 0.855, 9.875], [7.516, 4.09, 8.805], [0.437, 6.796, 12.208], [2.828, 7.73, 5.579], [3.059, 2.506, 7.407], [2.815, 0.906, 7.637], [7.965, 9.331, 9.583], [2.388, 2.349, 22.228], [3.341, 9.731, 15.714], [7.254, 3.923, 14.381], [9.181, 9.055, 19.046], [0.578, 5.226, 25.41], [10.471, 9.267, 15.139], [6.161, 3.329, 18.922], [0.793, 5.837, 21.705], [2.329, 7.89, 24.306], [7.577, 5.227, 25.41], [10.048, 8.148, 22.052], [3.943, 10.076, 18.328], [7.579, 6.479, 23.827], [6.298, 8.678, 19.001], [9.327, 7.89, 24.309], [5.426, 8.055, 22.109], [7.576, 3.755, 24.023], [5.824, 2.639, 24.313], [0.577, 9.005, 24.023], [9.326, 4.079, 25.838], [7.579, -0.026, 25.416], [7.575, 1.228, 23.835], [3.276, -0.2, 20.753], [0.578, -0.027, 25.417], [5.832, 9.327, 25.838], [2.327, 4.077, 25.84], [1.886, 0.113, 19.187], [9.409, 5.386, 22.042], [7.58, 9.008, 24.019], [7.488, 3.269, 20.527], [7.588, 5.142, 21.333], [1.599, 8.693, 18.39], [5.822, 1.271, 25.789], [2.548, 3.429, 17.447], [2.326, 6.519, 25.778], [2.771, 3.926, 19.48], [5.827, 6.522, 25.78], [4.076, 5.226, 25.409], [4.146, 1.511, 21.638], [4.074, 3.753, 24.02], [9.325, 9.325, 25.841], [9.329, 1.269, 25.789], [0.612, 2.113, 21.329], [7.042, 1.23, 19.131], [4.111, 6.375, 21.8], [2.325, 1.267, 25.791], [7.528, 10.11, 18.168], [5.825, 4.081, 25.835], [4.955, 9.115, 20.534], [7.062, 5.319, 19.302], [2.822, 4.988, 21.203], [2.325, 2.636, 24.315], [0.577, 6.478, 23.825], [4.078, 6.479, 23.825], [2.33, 9.324, 25.836], [4.272, 7.251, 19.927], [9.33, 6.52, 25.782], [7.816, 7.339, 20.847], [0.999, 2.95, 15.306], [0.577, 1.226, 23.833], [1.455, 9.376, 12.247], [4.024, 2.346, 15.423], [9.325, 2.638, 24.314], [5.607, 6.494, 18.6], [4.074, 1.228, 23.833], [5.83, 7.89, 24.306], [6.014, 10.067, 16.691], [4.08, -0.026, 25.416], [4.082, 9.006, 24.022], [5.813, 2.494, 22.282], [7.422, 1.531, 21.594], [0.577, 3.753, 24.023], [9.43, 8.915, 12.171], [9.272, 2.243, 22.148], [6.475, 6.27, 16.742], [2.262, 7.32, 22.173], [2.054, 2.038, 19.655], [2.188, 0.85, 14.279], [4.224, 7.592, 17.257], [1.406, 0.679, 12.777], [7.342, 6.439, 13.839], [8.196, 8.435, 16.6], [5.845, 2.756, 15.029], [1.728, 0.88, 17.212], [8.246, 10.002, 21.34], [5.79, 0.227, 21.337], [4.447, 9.27, 16.851], [2.275, 2.261, 16.165], [5.271, 8.151, 14.968], [0.719, 3.989, 20.575], [5.947, 6.56, 15.066], [6.172, 3.143, 16.836], [6.598, 1.285, 14.936], [8.865, 9.625, 15.527], [2.186, 1.939, 11.629], [8.732, 0.494, 16.698], [0.867, 7.052, 18.426], [7.762, 9.614, 14.02], [9.0, 8.571, 20.76], [4.622, 4.776, 18.658], [4.528, 2.661, 19.95], [5.747, 5.258, 21.872], [2.045, 5.763, 18.588], [4.79, 5.356, 14.682], [10.398, 6.77, 17.08]]}, "run_times": ["melt and quench of 2 cells with the learned potential PET-MAD, 64 runs (177 atoms): 2,484 to 8,202 s each on 4 vCPUs (AMD EPYC, Intel Xeon).", "r²SCAN relaxation, 128 runs (177 atoms): 149 to 1,150 s each on 16 vCPUs (AMD EPYC, Intel Xeon).", "HSE06 single point, 4 runs (177 atoms): 838 to 1,922 s each on 16 vCPUs (AMD EPYC, Intel Xeon)."]}